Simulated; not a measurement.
{"formula": "MgSO3", "space_group": "Pnma", "property": "Bader charges", "method": {"name": "r²SCAN, with Bader's analysis of the density", "program": "our DFT code", "known_error": "In our tests on over 100 crystals, our DFT code's and VASP's mean charges of an element differed by 0.01 e in the median, and by about 0.3 e at most, in perchlorates, where our DFT code's match a calculation with all the electrons."}, "notes": ["A Bader charge is not an oxidation state: in a salt it's usually smaller, and in an alloy it also counts how the atoms share the space.", "Our own script averages the atoms' charges, and gives any maximum of the density on a bond between two like atoms of a non-metal or metalloid to those atoms.", "The remaining notes are on the crystal's structure and ground state.", "The gap in r²SCAN is typically 20 to 30% too narrow, by our tests."], "caution": "The crystal's structure or ground state is in some doubt; see the notes after the results.", "values": {"mean_charges_e": {"Mg": 1.78, "S": 2.6, "O": -1.46}, "mean_basin_volumes_Å3": {"Mg": 5.1, "S": 11.6, "O": 15.7}}, "structure": {"cell": {"a": 9.533, "b": 5.811, "c": 4.596}, "sites": [["Mg", "4c", 0.2181, 0.25, -0.1111], ["S", "4c", 0.391, 0.25, 0.3782], ["O", "4c", 0.0467, 0.25, 0.1439], ["O", "8d", 0.1632, 0.549, 0.6871]], "relaxed_in": "r²SCAN", "starting_structure": "a calculated one from the Alexandria database"}, "ground_state": {"method": "r²SCAN", "program": "our DFT code", "energy_above_hull_meV_per_atom": 124, "magnetic_order": "none"}, "notes_on_the_results": {"notes": ["The remaining notes are on the crystal's structure and ground state.", "The crystal's relaxation moved far from the starting structure.", "Another structure of this formula, one from the Materials Project in space group R-3, lies 48 meV per atom below the crystal."]}, "run_times": {"this_property": ["Our DFT code, r²SCAN single point with Bader charges (20 atoms, 144 k-points): 42 s on 4 vCPUs (Intel Xeon)."]}}